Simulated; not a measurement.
{"formula": "Ti12Al3Ge", "space_group": "Pmmm", "property": "orbital make-up of the electronic states", "method": {"name": "r²SCAN, with Löwdin's projections of the states", "program": "our DFT code", "known_error": "In our tests on 61 crystals, our DFT code and VASP agreed within 0.05 eV on a centre and 1 point on a share nine times in ten, but another choice of orbitals often changes a share by 10 to 60% of itself, and typically moves a centre by 0.1 eV, or by 0.3 for an early metal's d and 0.7 for a metal's p."}, "notes": ["Our DFT code projects the states on free atoms' orbitals, made orthogonal by Löwdin's method, and our own script averages over energy, so counts and shares are approximate.", "A shell's centre is the mean energy of the middle 80% of its filled states, over all its element's atoms, and its marks are the means around their 10% and 90% points. Its count includes its share of the bonds, so a formally empty shell has one too.", "Energies are from the Fermi level, and states are counted down to −17 eV. A shell may have gaps between its marks, so its centre is a mean and needn't be a level. Weight in a distant band can pull a mark far out, and the centre too.", "Densities of states are of both spins, and are converged to about 5%, except beside narrow peaks and in dips. Those at the Fermi level are averaged over about 0.1 eV, so beside a steep edge they take in its tail.", "The rest of the states lies in shells that aren't named, such as most elements' outer s, or in no orbital, as between the atoms. Most metals' empty p shells aren't projected on, so their neighbours' counts and shares take in part of that weight.", "The remaining notes are on the crystal's structure and ground state.", "r²SCAN can give a metal moments that are too large, or that the real one lacks, and can choose the wrong order."], "caution": "The crystal's structure or ground state is in some doubt; see the notes after the results.", "structure": {"cell": {"a": 5.129, "b": 5.099, "c": 10.171}, "sites": [["Ti", "2m", 0, 0.25, 0], ["Ti", "2n", 0, 0.251, 0.5], ["Ti", "2s", 0.5, 0, 0.1238], ["Ti", "2s", 0.5, 0, 0.3753], ["Ti", "4x", 0.2518, 0.5, 0.2529], ["Al", "1f", 0.5, 0.5, 0], ["Al", "2q", 0, 0, 0.2513], ["Ge", "1h", 0.5, 0.5, 0.5]], "relaxed_in": "r²SCAN", "starting_structure": "a calculated one from the Alexandria database"}, "values": {"filled_shells": {"Ti 3d": {"electrons_per_atom": 2.9, "centre_eV": -1.28, "lower_mark_eV": -3.2, "upper_mark_eV": -0.3}, "Al 3p": {"electrons_per_atom": 2.7, "centre_eV": -2.31, "lower_mark_eV": -4.1, "upper_mark_eV": -0.9}, "Ge 4s": {"electrons_per_atom": 1.4, "centre_eV": -9.35, "lower_mark_eV": -9.7, "upper_mark_eV": -6.7}, "Ge 4p": {"electrons_per_atom": 3.4, "centre_eV": -3.24, "lower_mark_eV": -4.5, "upper_mark_eV": -1.4}}, "states_at_the_fermi_level_per_eV_per_atom": 0.98, "mean_states_per_eV_per_atom_in_ranges_from_the_fermi_level": {"−1.5 to 0 eV": 1.16, "−0.3 to 0 eV": 0.87, "0 to 0.3 eV": 1.25, "0 to 1.5 eV": 0.99}, "shares_at_the_fermi_level_percent": {"Ti 3d": 85, "Al 3p": 5, "Ge 4p": 1, "the rest": 9}, "states_at_the_fermi_level_per_eV_per_atom_of_its_element": {"Ti 3d": 1.11, "Al 3p": 0.28, "Ge 4s": 0.017, "Ge 4p": 0.16}}, "ground_state": {"method": "r²SCAN", "program": "our DFT code", "energy_above_hull_meV_per_atom": 62, "magnetic_order": "ferrimagnetic", "kind_of_order_is_decided_in_this_method": false}, "notes_on_the_results": {"notes": ["Within 1.5 eV of the Fermi level the density of states, per eV and atom and averaged over about 0.1 eV, is highest (1.53) at −1.25 eV. It stays above half of that from −1.78 to +0.88 eV, which reaches beyond those 1.5 eV. Within 1.5 eV of the Fermi level it is lowest (0.42) at +1.05 eV.", "The remaining notes are on the crystal's structure and ground state.", "The magnetic order is undecided, since the lowest states are too close to rank with confidence."]}, "run_times": {"this_property": ["Our DFT code, r²SCAN single point with density of states (32 atoms, 112 k-points, 637-point k-mesh for the density of states, spin-polarised): 7.3 min on 16 vCPUs (Intel Xeon)."]}}